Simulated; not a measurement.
{"formula": "MgMn2Pd5", "space_group": "I4/mmm", "property": "plasma frequency and Fermi velocity", "method": {"name": "r²SCAN", "program": "The DFT code and BoltzTraP2 26.3.1", "known_error": "In our tests on 28 metals, its plasma frequencies missed the measured ones by 13% in the median and were mostly too high, most of all in the magnets Fe and FeSn, at 1.7 and 2.6 times the measured."}, "notes": ["BoltzTraP2 interpolated the bands from 387 irreducible k-points. The sums over the Fermi surface are at 300 K, without spin–orbit coupling. The plasma frequency is Drude's, unscreened. All electrons are taken to have one mean free path λ, which isn't calculated. Correlations that make electrons heavier are left out.", "These are the figures of the magnetic order that is given, and can change much with that order.", "The remaining notes are on the crystal's structure and ground state.", "r²SCAN can give a metal moments that are too large, or that the real one lacks, and can choose the wrong order."], "structure": {"cell": {"a": 4.069, "c": 14.515}, "sites": [["Mg", "2a", 0, 0, 0], ["Mn", "4e", 0, 0, 0.2494], ["Pd", "2b", 0, 0, 0.5], ["Pd", "8g", 0, 0.5, 0.1312]], "relaxed_in": "r²SCAN", "starting_structure": "a calculated one from the Alexandria database"}, "values": {"plasma_frequency_eV": 3.53, "rms_fermi_velocity_1e5_m_per_s": 5.26, "resistivity_times_mean_free_path_1e-16_ohm_m2": 24.1, "lowest_plasma_frequency_eV": 3.5, "highest_plasma_frequency_eV": 3.6, "resistivity_times_mean_free_path_along_best_axis_1e-16_ohm_m2": 23.9, "resistivity_times_mean_free_path_along_worst_axis_1e-16_ohm_m2": 24.5}, "ground_state": {"method": "r²SCAN", "program": "dft", "energy_above_hull_meV_per_atom": 7, "magnetic_order": "antiferromagnetic"}, "notes_on_the_results": {"notes": ["The plasma frequency is 3.50 eV in the ab plane and 3.60 along c, with a root mean square of 3.53. On their own k-mesh, these sums have 0.26 states per eV and atom at the Fermi level.", "The resistivity times λ is 23.9 × 10⁻¹⁶ Ω m² in the ab plane and 24.5 along c, with a harmonic mean of 24.1."]}, "run_times": {"this_property": ["r²SCAN single point with band energies, 5 runs (8 atoms, 800 k-points, spin-polarised): from 21 s (bands at 65 k-points) to 42 s (bands at 320 k-points) on 16 vCPUs (AMD EPYC), summing to 2.6 min.", "BoltzTraP2, band interpolation and Boltzmann transport, 3 runs (8 atoms): from 11 s (8 bands, 161 irreducible k-points) to 14 s (10 bands, 65 irreducible k-points) on 4 vCPUs (AMD EPYC), summing to 37 s.", "Together these used 45 vCPU-minutes."]}}